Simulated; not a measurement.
{"formula": "V12CrSn3", "space_group": "Pmmm", "property": "electric field gradients and quadrupole couplings", "method": {"name": "r²SCAN", "program": "dft", "known_error": "In our tests on 74 crystals, none a known magnet or with a U, 83 quadrupole couplings lay typically 10% from the measured ones, but small ones can be far off, and in four salts with nearly degenerate d orbitals Fe's Mössbauer splittings were mostly 1.6 to 3 times too large."}, "notes": ["The gradients are for atoms at rest. Vzz is the tensor's principal value of largest size. A coupling is the size of eQVzz/h, for the isotope's tabulated quadrupole moment Q (Stone, IAEA, INDC(NDS)-0833, 2021). A site's number counts its element's sites in the structure's order.", "Spin–orbit coupling is left out, which can move the gradients at and beside Sn. In our tests it moved some heavy elements' by next to nothing, and Bi's in Bi₂Se₃ by over half.", "The gradients are those of the magnetic state, whose order, uneven filling of the orbitals or slight distortion can give a site a gradient or an asymmetry that the structure's symmetry forbids. Where it makes a site's atoms differ, the largest is given. An NQR line leaves out the hyperfine field of that order, which would split it.", "The remaining notes are on the crystal's structure and ground state.", "r²SCAN puts the magnetic metals Cr, Fe and Co too low in energy beside many of their compounds, so one that has been made can seem unstable, most of all where that element is among its competing phases.", "r²SCAN can give a metal moments that are too large, or that the real one lacks, and can choose the wrong order."], "caution": "Some of these results are doubtful; see the notes after them.", "structure": {"cell": {"a": 4.88, "b": 4.928, "c": 9.775}, "sites": [["V", "2i", 0.263, 0, 0], ["V", "2j", 0.2498, 0, 0.5], ["V", "2r", 0, 0.5, 0.1146], ["V", "2r", 0, 0.5, 0.3693], ["V", "4v", 0.5, 0.2632, 0.2363], ["Cr", "1f", 0.5, 0.5, 0], ["Sn", "1h", 0.5, 0.5, 0.5], ["Sn", "2q", 0, 0, 0.2481]], "relaxed_in": "r²SCAN", "starting_structure": "a calculated one from the Alexandria database"}, "values": {"sites": {"V1": {"Vzz_1e21_V_per_m2": -1.78, "asymmetry": 0.17, "Vzz_axis": "along b", "isotope": "51V", "quadrupole_coupling_size_MHz": 2.24, "highest_NQR_line_MHz": 0.479}, "V2": {"Vzz_1e21_V_per_m2": 0.96, "asymmetry": 0.7, "Vzz_axis": "at 64° to its shortest bond (to V)", "isotope": "51V", "quadrupole_coupling_size_MHz": 1.21, "highest_NQR_line_MHz": 0.245}, "V3": {"Vzz_1e21_V_per_m2": -5.07, "asymmetry": 0.81, "Vzz_axis": "along a", "isotope": "51V", "quadrupole_coupling_size_MHz": 6.38, "highest_NQR_line_MHz": 1.27}, "V4": {"Vzz_1e21_V_per_m2": -0.89, "asymmetry": 0.46, "Vzz_axis": "at 28° to its shortest bond (to V)", "isotope": "51V", "quadrupole_coupling_size_MHz": 1.12, "highest_NQR_line_MHz": 0.234}, "V5": {"Vzz_1e21_V_per_m2": -1.53, "asymmetry": 0.29, "Vzz_axis": "at 85° to its shortest bond (to V)", "isotope": "51V", "quadrupole_coupling_size_MHz": 1.93, "highest_NQR_line_MHz": 0.409}, "Cr": {"Vzz_1e21_V_per_m2": -0.66, "asymmetry": 0.9, "isotope": "53Cr", "quadrupole_coupling_size_MHz": 2.4, "highest_NQR_line_MHz": 1.36}, "Sn1": {"Vzz_1e21_V_per_m2": 4.26, "asymmetry": 0.25}, "Sn2": {"Vzz_1e21_V_per_m2": -1.44, "asymmetry": 0.93}}}, "ground_state": {"method": "r²SCAN", "program": "dft", "energy_above_hull_meV_per_atom": 39, "magnetic_order": "antiferromagnetic"}, "notes_on_the_results": {"notes": ["By Löwdin's projections, V1's d orbitals hold 4.01 electrons, and dxy + dx²−y² − (dxz + dyz)/2 − dz² is +0.12, with z along the axis of Vzz; V3's d orbitals hold 4.03 electrons, and dxy + dx²−y² − (dxz + dyz)/2 − dz² is +0.06, with z along the axis of Vzz; V5's d orbitals hold 4.03 electrons, and dxy + dx²−y² − (dxz + dyz)/2 − dz² is +0.04, with z along the axis of Vzz. These counts move charge from anions to cations, so they compare only between sites with like neighbours, and to about 0.03 electron. A positive imbalance makes Vzz more positive, but uneven p orbitals, which aren't counted, often outweigh it.", "At Cr, Sn1 and Sn2, a coarser mesh of k-points may change the gradient by up to a quarter, or by 0.04 × 10²¹ V/m² where it is small.", "Where the asymmetry is near 1, Vzz's sign and axis say little.", "The remaining notes are on the crystal's structure and ground state.", "In its magnetic order, a distortion shifts atoms by up to 0.01 Å, which is averaged out in the structure that is given."]}, "run_times": {"this_property": ["r²SCAN single point with electric field gradients, 2 runs (32 atoms, spin-polarised): 3.2 min (120 k-points) and 3.9 min (224 k-points) on 16 vCPUs (AMD EPYC).", "r²SCAN single point (32 atoms, 196 k-points, spin-polarised): 4.6 min on 16 vCPUs (AMD EPYC).", "Together these used 3.1 vCPU-hours."]}}